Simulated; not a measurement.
{"formula": "Tl3AsSe3", "space_group": "R3m", "property": "relaxed structure and ground state", "method": {"name": "r²SCAN", "program": "dft", "spin_orbit_shift_from": {"band gap": "r²SCAN+SOC", "formation energy": "r²SCAN+SOC"}, "in_general": "The crystal is relaxed with density functional theory in a plane-wave PAW code, using r²SCAN, a meta-GGA functional, with spin. DFT starts from a learned potential's guess (PET-MAD or PET-OMat) where that lies near the starting structure, and from the starting structure too where the guess goes far. A few collinear magnetic orders are tried wherever a moment survives, and the relaxation keeps the starting symmetry unless such an order lowers it. All this is at 0 K, for perfectly ordered crystals, without zero-point energy, spin–orbit coupling, a Hubbard U or long-range dispersion forces."}, "structure": {"cell": {"a": 10.074, "c": 7.203}, "sites": [["Tl", "9b", 0.1315, 0.8685, 0], ["As", "3a", 0, 0, 0.5842], ["Se", "9b", 0.1241, 0.8759, 0.44]], "relaxed_in": "r²SCAN", "starting_structure": "a calculated one from the Materials Project", "before_relaxation": {"space_group": "R3m", "cell": {"a": 10.11, "c": 7.133}, "sites": [["Tl", "9b", 0.1321, 0.8679, 0], ["As", "3a", 0, 0, 0.5914], ["Se", "9b", 0.1235, 0.8765, 0.4455]]}}, "values": {"volume_Å3_per_atom": 30.14, "density_g_per_cm3": 7.28, "formation_energy_eV_per_atom": -0.384, "cohesive_energy_eV_per_atom": 2.77, "band_gap_eV": 1.01, "least_direct_gap_eV": 1.01, "formation_energy_with_spin_orbit_eV_per_atom": -0.329, "band_gap_with_spin_orbit_eV": 0.91, "magnetic_order": "none"}, "notes_on_the_results": {"notes": ["Relaxed Tl₃AsSe₃: space group R3m, 7 atoms in the primitive cell, 30.14 Å³ per atom, 7.28 g/cm³", "Neighbours: Tl has 5 Se (3 at 3.17 and 2 at 3.59 Å) [1 more Se at 4.04 Å]. As has 3 Se at 2.40 Å [AsSe₃ trigonal pyramid]. Se has 1 As at 2.40 Å and 5 Tl (3 at 3.17 and 2 at 3.59 Å). The shortest Tl–As distance is 3.77 Å and Tl–Tl 3.92 Å.", "Formation energy: −0.384 eV per atom, from hcp Tl (space group P6_3/mmc), black As (space group Cmce, not its usual form) and trigonal Se (space group P3_121).", "Magnetism: no moments survive from a start with parallel spins.", "Band gap (r²SCAN): 1.01 eV, direct, at the zone-boundary point k = (0, 1, 0.5). Here k is in the reciprocal axes of the conventional cell.", "Band gap in r²SCAN, with spin–orbit coupling: 0.91 eV, against 1.01 eV without it. With it the gap is direct, or nearly so.", "In r²SCAN the coupling raises the formation energy by 0.055 eV per atom, to −0.329."]}, "run_times": {"this_calculation": ["r²SCAN single point, 2 runs (7 atoms): 6 s (28 k-points) and 30 s (54 k-points, spin-polarised) on 4 vCPUs (Intel Xeon).", "r²SCAN relaxation, 2 runs (7 atoms): 35 s (54 k-points, 8 steps) and 61 s (6×6×6 k-mesh, 7 steps) on 4 vCPUs (AMD EPYC).", "r²SCAN single point with band energies, 2 runs (7 atoms, 54 k-points): 7 s (bands at 14 k-points) and 11 s (bands at 38 k-points) on 4 vCPUs (AMD EPYC).", "r²SCAN+SOC single point with band energies (7 atoms, 28 k-points, bands at 8 k-points): 30 s on 4 vCPUs (AMD EPYC).", "Together these used 12 vCPU-minutes."]}}